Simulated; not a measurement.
{"defect": "interstitial H", "place": "0.9 Å into the orthorhombic Hf₀.₅Zr₀.₅O₂ from interface 2, orthorhombic Hf₀.₅Zr₀.₅O₂(100) over amorphous Al₂O₃", "stack": "orthorhombic Hf₀.₅Zr₀.₅O₂(100) on amorphous Al₂O₃", "series": ["interstitial H in a stack of orthorhombic Hf₀.₅Zr₀.₅O₂(100) on amorphous Al₂O₃, by its depth at interface 2, orthorhombic Hf₀.₅Zr₀.₅O₂(100) over amorphous Al₂O₃"], "model": "The clean cell has 285 atoms and is 11.3 × 11.3 Å in the plane. It repeats 13 Å of orthorhombic Hf₀.₅Zr₀.₅O₂ and 11 Å of amorphous Al₂O₃, with no vacuum. The periodic stack has 13 Å of orthorhombic Hf₀.₅Zr₀.₅O₂(100), at its own lattice, and 11 Å of amorphous Al₂O₃, with two abrupt interfaces and no hydrogen. The crystal's longest axis is normal to the interfaces, so it is polarised along them, and not across them. The glass was melted and quenched between the crystal's faces, with springs to keep the crystal whole, on the learned potential NEP89, and then annealed on the learned potential PET-MAD, while a restraint kept the layers from polarising along the normal. This one was chosen from 8 that r²SCAN relaxed, by their energies, gaps, built-in fields and odd coordinations. It was made with Hf, of which Zr then replaced half, in an ordered pattern. r²SCAN aged it by keeping whichever of 322 local disturbances lowered it, and relaxed its atoms and its period. The disorder of so small a cell leaves a built-in field of about 0.3 V/nm in the orthorhombic Hf₀.₅Zr₀.₅O₂, in r²SCAN. It is one model of many possible local structures.", "method": "Plane-wave PAW DFT in our DFT code, with waves that fade out about a cutoff of 510 eV and end at 561, the one k-point (¼, ¼, ¼) and 0.01 eV of Gaussian smearing. The meta-GGA r²SCAN and the screened hybrid HSE06 each relaxed all the atoms, at a fixed lattice. The learned potential PET-MAD, which knows no charge, relaxed 70 starts near this site and proposed 32 forms. Rough neutral single points, and then the relaxed states' orbitals, suggested which charges could be stable with the Fermi level between about 0.0 and 5.9 eV on HSE06's scale below. No charge past ±4 was tried, nor past ±2 in a cell that differs from the clean one only by an O atom or an added H. r²SCAN relaxed the likeliest forms, and some that were built by rule, with the charge +1, 0 or −1. In each charge that it held, it also relaxed any new form among the lowest two that another learned potential found from those forms and 32 or more distortions. That search had two rounds, whose starts and forms are counted together, repeats included. The second had more and other distortions, and handed up to twice as many forms to r²SCAN. HSE06 relaxed the lowest of them and further starts, with the charge +1, 0 or −1. Each charge's lowest state was then solved again, in every functional, with a free spin and a search for lower electronic states. A charge counts only if it stays at the defect. Its periodic images are removed by this study's own solution of Komsa and Pasquarello's model, with a Gaussian charge and a fitted dipole between layers of calculated permittivity, lined up at the far atoms. As a check, HSE06 relaxed each state again in a cell of twice the area, without that search. A layer's band edges are calculated apart, in the same functional on a k-mesh, and lined up by the potential at its inner atoms. They are the bulk material's, and lack a thin layer's confinement, though a monolayer's are those of the lone sheet. A crystal's have r²SCAN's shift from spin–orbit coupling, which nothing else has, and a glass's lie in the tails of its bands. No energy has vibrations or temperature.", "known_errors": "Against 10 measured levels of dangling bonds at Si and SiC under SiO₂, HSE06 was 0.58 eV off on average (28% of the gap). That failed our check, as it did no better between like cases than predicting no change. On Si its +1/0 levels were on average 0.31 eV too low (28%), and its 0/−1 levels 0.13 eV too high (12%). On SiC those of a C adatom over a second-layer C, which may not be the measured centre, were 2.01 eV too high (62%). Against 46 measured levels of main-group defects in bulk crystals, placed in the middle of such stacks' channels, HSE06 gave a value for 43, and was 0.13 eV off on average (7% of the gap). That missed our marks, but beat predicting no change between like cases. Against 24 measured levels of transition metals placed likewise, HSE06 was 0.18 eV off on average (13% of the gap). That passed our check. Against 9 measured levels in insulators, which are less surely assigned, HSE06 gave a value for 7, and was 0.54 eV off on average (8% of the insulator's calculated gap), mostly too low. That missed our marks, but beat predicting no change between like cases. Against 36 measured valence offsets at insulators, HSE06 was 0.73 eV off on average (36% of their size), mostly too low. That missed our marks, but beat predicting no change between like cases. HSE06's isotropic hyperfine couplings were a median of 22% from 9 measured ones. That missed our marks, but beat predicting no change between like cases. A 4×4 k-mesh moved r²SCAN's formation energies of seven defects by up to 0.03 eV (about 1%) in a stack on Si that is 12 Å wide, and a Si vacancy's by 0.18 eV (about 5%) in one of 11 Å. The search for forms had one round unless the method says two, and it can miss a lower one, above all in a glass. After one round, a harder search put some charge over 0.1 eV lower in r²SCAN in 18 of 70 random defects, by 0.55 eV on average (19% of those formation energies) and up to 1.3. After two, a third round did so in 8 of 50 others, by 0.47 eV on average (23% of those formation energies) and up to 1.0. A state with fewer than two unpaired electrons had our DFT code's light search for lower electronic states, and its standard one lowered none of 180 such states. In 139 defects, VASP's r²SCAN levels on the same structures differed by 0.02 eV on average (0.8% of the first layer's HSE06 gap).", "notes": ["In HSE06's charge 0 the H is no atom or hydride, but still a proton on an anion, and each electron beyond charge +1 lies on the stack's own atoms beside it.", "In HSE06 the valence band of amorphous Al₂O₃ reaches into the gap of orthorhombic Hf₀.₅Zr₀.₅O₂, to 0.49 eV, so a level or a Fermi level under that lies in that band."], "conventions": "Edges, levels and orbitals count from each functional's own valence edge of orthorhombic Hf₀.₅Zr₀.₅O₂, where that layer comes nearest to the defect. A formation energy has the Fermi level there, and exchanges atoms with H₂ molecules. Atoms keep their numbers in the clean stack. The near atoms' places count from the defect's centre, with z across the layers. Each is at its periodic image nearest that, so a bond may cross the cell's edge. An IAO charge is an atom's charge in our DFT code's intrinsic atomic orbitals. A distortion includes any shift of whole layers against each other, which so small a cell can exaggerate.", "band_edges_eV": {"HSE06": {"orthorhombic Hf₀.₅Zr₀.₅O₂": {"valence": 0.0, "conduction": 5.57}, "amorphous Al₂O₃": {"valence": 0.49, "conduction": 5.93}}, "HISS": {"orthorhombic Hf₀.₅Zr₀.₅O₂": {"valence": 0.0, "conduction": 6.44}, "amorphous Al₂O₃": {"valence": 0.49, "conduction": 7.0}}, "TASK": {"orthorhombic Hf₀.₅Zr₀.₅O₂": {"valence": 0.0, "conduction": 5.2}, "amorphous Al₂O₃": {"valence": 0.58, "conduction": 6.7}}, "r²SCAN": {"orthorhombic Hf₀.₅Zr₀.₅O₂": {"valence": 0.0, "conduction": 4.45}, "amorphous Al₂O₃": {"valence": 0.57, "conduction": 4.94}}, "G₀W₀ from HSE06, in the bulk crystal, on HSE06's scale, with no like correction to the defect's levels": {"known_error": "G₀W₀'s edges aren't shown to be better than the hybrids'. It has no vertex terms or vibrations, its gap of Si is 1.41 eV, or 26% over the 1.12 measured at room temperature, and a start from r²SCAN made seven crystals' gaps 6 to 15% narrower.", "orthorhombic Hf₀.₅Zr₀.₅O₂": {"valence": -0.77, "conduction": 5.62}}}, "lowest held charges as the Fermi level rises through the gap of orthorhombic Hf₀.₅Zr₀.₅O₂": {"HSE06": ["+1", "−1"], "HISS": ["+1", "−1"], "TASK": ["+1", "−1"], "r²SCAN": ["+1", "−1"]}, "charge_transition_levels": [{"charges": "+1/0", "eV": {"HSE06": 4.99, "HISS": 5.7, "TASK": 4.82, "r²SCAN": 4.2}, "against orthorhombic Hf₀.₅Zr₀.₅O₂": {"in the gap": ["HSE06", "HISS", "TASK", "r²SCAN"]}, "in_HSE06": {"both_charges_can_be_the_lowest": false, "note": "The two charges differ in their bonds, so the distortion and any relaxation energy include that rebonding, which may have a barrier.", "from the edges of orthorhombic Hf₀.₅Zr₀.₅O₂, eV": {"over_valence": 4.99, "under_conduction": 0.57}, "from the edges of amorphous Al₂O₃, eV": {"over_valence": 4.5, "under_conduction": 0.94}, "at the fixed atoms of charge 0": {"vertical_level_eV": 3.6, "relaxation_energy_eV": 1.39}, "eV in a cell of twice the area": 5.02}}, {"charges": "+1/−1", "eV": {"HSE06": 3.73, "HISS": 4.38, "TASK": 2.97, "r²SCAN": 2.86}, "against orthorhombic Hf₀.₅Zr₀.₅O₂": {"in the gap": ["HSE06", "HISS", "TASK", "r²SCAN"]}, "in_HSE06": {"both_charges_can_be_the_lowest": true, "mass_weighted_distortion_angstrom_root_u": 11.2, "note": "The two charges differ in their bonds, so the distortion and any relaxation energy include that rebonding, which may have a barrier.", "from the edges of orthorhombic Hf₀.₅Zr₀.₅O₂, eV": {"over_valence": 3.73, "under_conduction": 1.83}, "from the edges of amorphous Al₂O₃, eV": {"over_valence": 3.24, "under_conduction": 2.2}, "eV in a cell of twice the area": 3.76}}, {"charges": "0/−1", "eV": {"HSE06": 2.47, "HISS": 3.06, "TASK": 1.11, "r²SCAN": 1.53}, "against orthorhombic Hf₀.₅Zr₀.₅O₂": {"in the gap": ["HSE06", "HISS", "TASK", "r²SCAN"]}, "in_HSE06": {"both_charges_can_be_the_lowest": false, "mass_weighted_distortion_angstrom_root_u": 12.6, "note": "The two charges differ in their bonds, so the distortion and any relaxation energy include that rebonding, which may have a barrier.", "from the edges of orthorhombic Hf₀.₅Zr₀.₅O₂, eV": {"over_valence": 2.47, "under_conduction": 3.09}, "from the edges of amorphous Al₂O₃, eV": {"over_valence": 1.98, "under_conduction": 3.46}, "at the fixed atoms of charge −1": {"vertical_level_eV": 0.36, "relaxation_energy_eV": 2.12}, "eV in a cell of twice the area": 2.49}}], "U = E(q+1) + E(q−1) − 2E(q), in eV, by q": {"0": {"HSE06": -2.52, "HISS": -2.64, "TASK": -3.7, "r²SCAN": -2.66}}, "charge_states": [{"charge": "+1", "formation_energy_eV": {"HSE06": -2.74, "HISS": -3.38, "r²SCAN": -1.89}, "in_HSE06": {"net_spin_moment_mu_B": 0, "atoms": [{"atom": "H286", "bonds_angstrom": {"O273": 0.963}, "iao_charge": 0.35}, {"atom": "Al186", "bonds_angstrom": {"O275": 1.772, "O281": 1.784, "O213": 1.801, "O135": 1.811}, "bond_angles_degrees": [87.8, 88.2, 95.6, 104.2, 108.1, 147.7], "iao_charge": 1.28, "iao_charge_in_the_clean_stack": 1.24}, {"atom": "O273", "bonds_angstrom": {"H286": 0.963, "Hf9": 2.19, "Zr4": 2.209}, "bond_angles_degrees": [92.9, 94.3, 117.1], "iao_charge": -0.72, "iao_charge_in_the_clean_stack": -0.8}], "new_bonds_angstrom": {"O273–H286": 0.96}, "broken_bonds_angstrom": {"Al186–O273": 2.44}, "largest_move_of_a_host_atom_angstrom": {"within 5 Å": 0.35, "beyond": 0.16}, "included_correction_for_periodic_images_eV": 0.06, "near_atoms_angstrom": {"H286": [0.01, 0.08, 0.55], "O273": [0.62, 0.26, -0.17], "Al186": [-1.28, -0.07, -1.66], "O213": [-0.49, -1.68, -1.5], "O281": [-1.36, 1.63, -1.13], "O121": [0.34, -2.11, 1.18], "O118": [-0.71, 1.74, 1.58], "Hf9": [2.15, -1.07, 0.65], "Zr4": [0.8, 2.41, 0.32], "O135": [-2.56, -0.67, -0.53], "O93": [1.48, 0.15, 2.3], "O101": [-1.91, -0.47, 1.95], "Zr5": [-1.43, -2.38, 0.36], "Hf6": [-2.61, 1.23, 0.68], "O209": [1.54, -0.63, -2.84], "Hf20": [-0.38, 0.15, 3.27], "Al182": [2.46, 0.75, -2.18], "O275": [-2.47, -0.17, -2.97]}}, "change of HSE06's formation energy in a cell of twice the area, eV": -0.01, "higher_forms_without_the_electronic_search": {"HSE06": [{"eV_higher": 0.1, "net_spin_moment_mu_B": 0, "new_bonds_angstrom": {"Zr5–O276": 2.25, "O121–H286": 0.98}, "broken_bonds_angstrom": {"Zr5–O98": 3.07, "Al168–O276": 2.75}}], "r²SCAN": [{"eV_higher": 0.07, "net_spin_moment_mu_B": 0, "new_bonds_angstrom": {"Zr5–O276": 2.28, "O121–H286": 0.98}, "broken_bonds_angstrom": {"Zr5–O98": 3.08, "Al168–O276": 2.75}}, {"eV_higher": 0.25, "net_spin_moment_mu_B": 0, "new_bonds_angstrom": {"Zr5–O276": 2.22, "Zr14–H286": 2.36, "Hf20–H286": 2.43, "O121–H286": 0.98}, "broken_bonds_angstrom": {"Zr5–O101": 2.93, "Al168–O276": 2.71}}, {"eV_higher": 0.39, "net_spin_moment_mu_B": 0, "new_bonds_angstrom": {"Zr5–O276": 2.36, "Zr5–H286": 2.33, "Hf6–H286": 2.22, "O101–H286": 1.0}, "broken_bonds_angstrom": {"Zr5–O101": 3.07, "Al168–O276": 2.77}}, {"eV_higher": 0.45, "net_spin_moment_mu_B": 0, "new_bonds_angstrom": {"Zr5–O276": 2.29, "Zr5–H286": 2.28, "O101–H286": 0.98}, "broken_bonds_angstrom": {"Zr5–O101": 3.03, "Al168–O276": 2.71}}, {"eV_higher": 0.55, "net_spin_moment_mu_B": 0, "new_bonds_angstrom": {"Zr4–H286": 2.35, "Hf9–H286": 2.2, "O93–H286": 1.0}}]}}, {"charge": "0", "formation_energy_eV": {"HSE06": 2.26, "HISS": 2.33, "r²SCAN": 2.3}, "in_HSE06": {"net_spin_moment_mu_B": 1, "atoms": [{"atom": "H286", "bonds_angstrom": {"O273": 1.007}, "iao_charge": 0.28}, {"atom": "Zr5", "bonds_angstrom": {"O121": 1.998, "O136": 2.101, "O116": 2.103, "O213": 2.219, "O135": 2.23, "O101": 2.341}, "iao_charge": 1.5, "iao_charge_in_the_clean_stack": 1.66}, {"atom": "Al186", "bonds_angstrom": {"O275": 1.749, "O281": 1.762, "O213": 1.78, "O135": 1.804}, "bond_angles_degrees": [88.9, 92.4, 100.6, 109.1, 111.2, 137.7], "iao_charge": 1.23, "iao_charge_in_the_clean_stack": 1.24}, {"atom": "O273", "bonds_angstrom": {"H286": 1.007, "Hf9": 2.112, "Zr4": 2.156}, "bond_angles_degrees": [102.7, 104.3, 124.3], "iao_charge": -0.73, "iao_charge_in_the_clean_stack": -0.8}], "new_bonds_angstrom": {"Al153–O255": 2.16, "O273–H286": 1.01}, "broken_bonds_angstrom": {"Al186–O273": 2.85}, "largest_move_of_a_host_atom_angstrom": {"within 5 Å": 0.54, "beyond": 0.27}, "hirshfeld_spins": {"Zr5": 0.3, "Hf6": 0.16, "H286": 0.09, "O273": 0.07}, "hyperfine_couplings_MHz": [{"atom": "O273", "isotope": "O-17", "isotropic": -79.4, "principal_values": [-99.1, -69.7, -69.4]}, {"atom": "H286", "isotope": "H-1", "isotropic": 33.0, "principal_values": [10.0, 13.6, 75.5]}, {"atom": "Zr5", "isotope": "Zr-91", "isotropic": 20.3, "principal_values": [-6.8, 29.7, 38.0]}, {"atom": "O135", "isotope": "O-17", "isotropic": -19.1, "principal_values": [-32.0, -12.7, -12.6]}], "localised_orbitals": [{"eV": 4.06, "spin": "up", "filling": 1.0, "share_on_the_near_atoms": 0.87, "largest_shares": {"H286": 0.23, "Zr5": 0.21, "Hf6": 0.1, "O135": 0.07}}], "included_correction_for_periodic_images_eV": 0.0, "near_atoms_angstrom": {"H286": [0.0, 0.0, 0.0], "O273": [0.91, 0.36, -0.23], "Al186": [-1.48, -0.07, -1.72], "O213": [-0.54, -1.57, -1.56], "O281": [-1.35, 1.61, -1.19], "O121": [0.39, -2.07, 1.2], "O118": [-0.67, 1.73, 1.58], "Hf9": [2.2, -1.06, 0.67], "Zr4": [0.82, 2.44, 0.33], "Zr5": [-1.44, -2.15, 0.39], "O93": [1.53, 0.15, 2.34], "O101": [-1.94, -0.51, 1.98], "Hf6": [-2.53, 1.16, 0.66], "O135": [-2.77, -0.66, -0.61], "Al182": [2.37, 0.74, -2.08], "Hf20": [-0.35, 0.14, 3.23], "O209": [1.52, -0.64, -2.86], "O275": [-2.61, -0.16, -3.05], "O136": [-1.35, -4.11, -0.35], "O116": [-3.07, -2.79, 1.55]}}, "change of HSE06's formation energy in a cell of twice the area, eV": 0.02, "higher_forms_without_the_electronic_search": {"r²SCAN": [{"eV_higher": 0.3, "net_spin_moment_mu_B": 1, "new_bonds_angstrom": {"Hf7–H286": 2.07, "Al166–H286": 1.86}, "broken_bonds_angstrom": {"Hf7–O246": 3.12, "O132–Al166": 3.0}}]}}, {"charge": "−1", "formation_energy_eV": {"HSE06": 4.73, "HISS": 5.39, "r²SCAN": 3.84}, "in_HSE06": {"net_spin_moment_mu_B": 0, "atoms": [{"atom": "H286", "bonds_angstrom": {"Al166": 1.765, "Hf7": 1.977, "Zr5": 2.275}, "bond_angles_degrees": [104.8, 108.5, 146.5], "iao_charge": -0.29}, {"atom": "Hf7", "bonds_angstrom": {"H286": 1.977, "O132": 2.029, "O147": 2.057, "O127": 2.122, "O91": 2.124, "O116": 2.159, "O106": 2.215}, "iao_charge": 1.43, "iao_charge_in_the_clean_stack": 1.52}, {"atom": "O246", "bonds_angstrom": {"Al199": 1.781, "Al203": 1.802, "Zr3": 1.993}, "bond_angles_degrees": [106.0, 113.6, 135.5], "iao_charge": -0.83, "iao_charge_in_the_clean_stack": -0.85}, {"atom": "O132", "bonds_angstrom": {"Al199": 1.916, "Hf7": 2.029, "Zr2": 2.296}, "bond_angles_degrees": [104.6, 117.4, 133.1], "iao_charge": -0.82, "iao_charge_in_the_clean_stack": -0.83}, {"atom": "Al166", "bonds_angstrom": {"H286": 1.765, "O148": 1.894, "O276": 1.921, "O275": 1.93, "O135": 1.976, "O279": 1.986}, "iao_charge": 1.2, "iao_charge_in_the_clean_stack": 1.24}], "new_bonds_angstrom": {"Zr5–H286": 2.28, "Hf7–H286": 1.98, "Al166–H286": 1.77}, "broken_bonds_angstrom": {"Hf7–O246": 3.36, "O132–Al166": 3.01}, "largest_move_of_a_host_atom_angstrom": {"within 5 Å": 1.02, "beyond": 0.23}, "localised_orbitals": [{"eV": 0.83, "spin": "both", "filling": 1.0, "share_on_the_near_atoms": 0.82, "largest_shares": {"H286": 0.3, "O132": 0.23, "O147": 0.08, "O135": 0.07}}], "included_correction_for_periodic_images_eV": 0.06, "near_atoms_angstrom": {"O273": [0.59, 0.28, -0.34], "Al186": [-0.89, 0.01, -1.49], "Hf9": [2.0, -1.02, 0.6], "O213": [-0.42, -1.78, -1.49], "Zr4": [0.72, 2.28, 0.27], "O135": [-2.32, -0.49, -0.49], "O281": [-1.29, 1.79, -1.08], "O121": [0.25, -2.14, 1.2], "O118": [-0.78, 1.77, 1.61], "O93": [1.4, 0.19, 2.28], "Zr5": [-1.5, -2.32, 0.32], "O101": [-1.97, -0.41, 2.01], "Hf6": [-2.63, 1.27, 0.66], "Hf20": [-0.42, 0.17, 3.23], "O209": [1.53, -0.62, -2.86], "Al182": [2.49, 0.74, -2.18], "O275": [-2.2, -0.13, -2.9], "Al166": [-3.5, -1.17, -1.92], "H286": [-3.61, -2.25, -0.53], "O116": [-2.99, -2.78, 1.72], "O276": [-2.58, -2.73, -2.56], "Zr2": [5.2, 0.1, 0.03], "Zr3": [2.9, -4.36, 0.2], "O148": [-5.02, -0.04, -1.84], "O132": [5.32, -2.12, -0.5], "Hf7": [-4.8, -3.3, 0.65], "O246": [4.06, -4.29, -1.42], "O279": [-4.82, -2.14, -3.06], "O147": [-4.07, -4.56, -0.8], "O91": [-5.38, -2.14, 2.34], "Al199": [5.15, -3.09, -2.15], "O127": [4.81, -4.47, 1.15], "O106": [-4.13, -5.01, 1.89], "Al203": [4.73, 5.44, -1.93]}}, "change of HSE06's formation energy in a cell of twice the area, eV": 0.04, "higher_forms_without_the_electronic_search": {"r²SCAN": [{"eV_higher": 0.42, "net_spin_moment_mu_B": 0, "new_bonds_angstrom": {"Zr4–O93": 2.37, "Hf9–H286": 2.11, "Zr14–H286": 1.98, "Hf18–H286": 2.37}}, {"eV_higher": 0.47, "net_spin_moment_mu_B": 0, "new_bonds_angstrom": {"Zr5–H286": 2.09, "Hf6–H286": 2.07, "Al153–O255": 2.17, "Al182–O273": 1.92, "Al186–H286": 1.81}, "broken_bonds_angstrom": {"Al176–O279": 2.46, "Al186–O273": 2.81}}, {"eV_higher": 0.75, "net_spin_moment_mu_B": 0, "new_bonds_angstrom": {"Zr4–H286": 2.1, "Hf9–H286": 2.02, "Zr13–H286": 2.0}, "broken_bonds_angstrom": {"Zr13–O126": 3.09}}, {"eV_higher": 1.17, "net_spin_moment_mu_B": 0, "new_bonds_angstrom": {"Zr5–H286": 2.03, "Hf9–H286": 2.1, "Hf20–H286": 2.31, "Al182–O273": 2.07}}]}}], "agreement_of_the_functionals": {"formation_energies_of_one_sign": "3 of 3"}, "run_times": ["r²SCAN relaxation in our DFT code, 27 runs (285 to 286 atoms): 151 to 1,481 s each on 16 vCPUs (AMD EPYC, AMD EPYC 9755, Intel Xeon, Intel Xeon 6975P-C).", "search of the defect's forms with the learned potential PET-MAD, 2 runs (286 atoms): 591 to 647 s each on 16 vCPUs (AMD EPYC).", "r²SCAN single point with a search for lower states in our DFT code, 5 runs (285 to 286 atoms): 318 to 556 s each on 16 vCPUs (AMD EPYC, AMD EPYC 9755, Intel Xeon).", "r²SCAN rough single points on the proposed forms in our DFT code, 8 runs (286 atoms): 166 to 478 s each on 16 vCPUs (AMD EPYC, Intel Xeon).", "relaxations with a learned potential, and not DFT, 6 runs (286 atoms): 9 to 16 s each on one shared H100.", "HSE06 relaxation in our DFT code, 4 runs (285 to 286 atoms): 685 to 1,962 s each on 16 vCPUs (AMD EPYC, Intel Xeon).", "HSE06 single point with a search for lower states in our DFT code (285 atoms): 51 s on one H200.", "HSE06 relaxation in our DFT code (286 atoms): 998 s on 32 vCPUs (Intel Xeon).", "HSE06 single point with a search for lower states in our DFT code, 5 runs (286 atoms): 895 to 1,469 s each on 32 vCPUs (AMD EPYC).", "HISS single point with a search for lower states in our DFT code, 3 runs (286 atoms): 1,422 to 3,365 s each on 32 vCPUs (AMD EPYC, Intel Xeon).", "HISS single point with a search for lower states in our DFT code (285 atoms): 72 s on one H200.", "TASK single point with a search for lower states in our DFT code, 4 runs (285 to 286 atoms): 287 to 1,056 s each on 16 vCPUs (AMD EPYC, Intel Xeon).", "HSE06 relaxation in our DFT code, 4 runs (570 to 571 atoms): 32 to 121 s each on one H100."]}